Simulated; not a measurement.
{"formula": "RhSbF6", "space_group": "Fm-3m", "property": "refractive index and optical absorption", "method": {"name": "r²SCAN by independent particles, moved to HSE06's gap, without excitons, local fields, phonons or spin–orbit coupling", "program": "dft", "known_error": "In our tests on 54 crystals with direct gaps over 1.2 eV, it missed the refractive index measured below the gap by 3% on average, while Abbe numbers were about a quarter too high, and absorption near the edge was often only half the measured."}, "notes": ["If p, d or f levels of Sb form a band edge, spin–orbit coupling mixes them, which can brighten a weak or forbidden transition, though not one that parity forbids.", "If this gap lies between the filled and the empty d levels of Rh, excitations within that shell can absorb light far below it.", "The onsets share the error of HSE06's gap. In our tests on 13 compounds of Ru, Rh or Os without moments, to which it gave under 2.3 eV, HSE06's gap was always wider than the measured one, by 0.35 eV on average.", "Coordinates of k are in the reciprocal axes of the conventional cell.", "The remaining notes are on the crystal's structure and ground state.", "In our tests on compounds of Rh, Ir, Pd, Pt or Au with oxygen or a halogen, the gap in r²SCAN was typically 30 to 50% narrower than HSE06's, which may itself be too wide.", "With spin–orbit coupling a gap in r²SCAN is usually too narrow, so it needn't be nearer the real one than the gap without."], "values": {"refractive_index_at_long_wavelengths": 1.99, "electronic_permittivity": 3.95, "refractive_index_at_589_nm": 2.2, "abbe_number": 5.1, "onset_of_direct_absorption_at_1_per_μm_eV": 2.98, "onset_above_band_gap_eV": 0.01, "onset_of_direct_absorption_at_10_per_μm_eV": 3.05, "direct_absorption_at_589_nm_per_μm": 0, "efficiency_of_an_ideal_solar_cell_0.5_μm_thick_by_direct_absorption_percent": 4.8}, "structure": {"cell": {"a": 8.281}, "sites": [["Rh", "4a", 0, 0, 0], ["Sb", "4b", 0.5, 0.5, 0.5], ["F", "24e", 0.241, 0, 0]], "relaxed_in": "r²SCAN", "starting_structure": "a calculated one from the Alexandria database"}, "ground_state": {"method": "r²SCAN", "program": "dft", "energy_above_hull_meV_per_atom": 118, "magnetic_order": "none"}, "notes_on_the_results": {"notes": ["Every transition is moved up by 0.97 eV, which makes the least direct gap 2.98 eV, as in HSE06. That is also its band gap, to within 0.02 eV.", "The transition across r²SCAN's least direct gap, at a point near k = (0.53, 0.53, 0.03), is weak: its Kane energy 2|p|²/m is 0.04 eV, as a mean over polarisations. The first transition at that point whose mean Kane energy is 1 eV or more lies 0.67 eV higher. But absorption is strong just above that gap, so the transition across the least direct gap doesn't describe the edge.", "Up to 10 eV, the mean ε₂, smoothed by 0.1 eV, has peaks of 8.7 at 3.6 eV, 1.8 at 7.2 eV and 3.1 at 8.1 eV.", "Sunlight (AM1.5G) offers 2.0 mA/cm² above the band gap of 2.97 eV, of which a film 500 nm thick on a mirror, with no reflection at its front, absorbs 2.0. With only the radiative loss of a perfect absorber with that gap, a film's efficiency would be 4.8%."]}, "run_times": {"this_property": ["HSE06 single point with band energies (8 atoms, 4×4×4 k-mesh, bands at 2 k-points): 11 s on 16 vCPUs (AMD EPYC).", "r²SCAN single point with independent-particle optics (8 atoms, 5×5×5 k-mesh, 71 bands, k·p interpolation between the k-points): 20 s on 4 vCPUs (AMD EPYC).", "r²SCAN single point with independent-particle optics (8 atoms, 5×5×5 k-mesh, 1 k-point for the optics, 18 empty bands): 6 s on 4 vCPUs (AMD EPYC).", "Together these used 4.7 vCPU-minutes."]}}